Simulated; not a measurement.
{"formula": "MgHfNiRh", "space_group": "F-43m", "property": "optical response and colour of a metal", "method": {"name": "r²SCAN", "program": "dft", "known_error": "In our tests on 21 metals, its reflectance near 633 nm missed the measured one by 4 percentage points in the median, but by 19 to 28 in copper, TiN and AuAl₂, and in an earlier test by 38 in VN."}, "notes": ["The spectrum is that of independent particles, without local fields or spin–orbit coupling. The free electrons' damping isn't calculated, but taken as 0.1 eV. The transitions between bands are smeared by 0.1 eV, and their lifetimes, which would smooth peaks and dips, are left out.", "A reflectance is a flat surface's at normal incidence, and the colour is that of its mirror reflection in daylight. They and ε are means over polarisations. The film is free-standing and has that mean ε, and the sunlight is AM1.5G. The sphere is far smaller than the wavelength, and a value for a range is a mean over photon energy. The dip is the lowest clear local minimum from 390 to 750 nm, and its place is only rough.", "The lowest plasmon is taken as the first energy at which ε₁ rises through zero with an ε₂ under 2, or under 5 if that zero is sharp. The strongest peak of energy loss can lie far higher. Over 8 eV ε₁ often grazes zero, so the plasmon can be many eV wide, and another zero could have counted. Its energy hasn't been tested against measurement."], "values": {"unscreened_plasma_energy_of_free_electrons_eV": 5.45, "lowest_plasmon_eV": 14.51, "interband_onset_eV": null, "reflectance_percent": {"450 nm": 37, "550 nm": 41, "633 nm": 33, "650 nm": 34}, "permittivity_at_633_nm": {"ε1": 2.3, "ε2": 7.7}, "dip_in_reflectance": {"wavelength_nm": 640, "reflectance_percent": 33}, "interband_ε2": {"0.5 eV": 65, "0.75 eV": 43, "1 eV": 18, "1.25 eV": 12, "1.5 eV": 8.7, "2 eV": 8.3, "3 eV": 12, "5 eV": 12}, "colour_CIELAB": {"L*": 69, "a*": -4, "b*": 2, "C*": 5}, "sunlight_absorbed_by_an_opaque_piece_percent": 41, "daylight_through_a_10_nm_film_percent": 39, "absorption_of_a_small_sphere_in_water_um2_per_um3": {"400 to 700 nm": 18, "700 to 1350 nm": 8.8}, "mean_interband_ε2_from_800_to_2500_nm": 25}, "structure": {"cell": {"a": 6.265}, "sites": [["Mg", "4a", 0, 0, 0], ["Hf", "4b", 0.5, 0.5, 0.5], ["Ni", "4c", 0.25, 0.25, 0.25], ["Rh", "4d", 0.75, 0.75, 0.75]], "relaxed_in": "r²SCAN", "starting_structure": "a calculated one from the Alexandria database"}, "ground_state": {"method": "r²SCAN", "program": "dft", "energy_above_hull_meV_per_atom": 68, "magnetic_order": "none"}, "notes_on_the_results": {"notes": ["The mean ε₁ first rises through zero at 1.88 eV, but with an ε₂ of 6.8 that is too damped to count as a plasmon. The lowest zero that is sharp, or has little loss, is the plasmon at 14.51 eV.", "Up to 8 eV, the mean ε₂ of the transitions between bands has a local peak of 14 at 4.1 eV. It is already over 1 at 0.3 eV, the lowest energy that is looked at, so no onset is given. A clear window, in which it stays under 1 just above the plasmon, is looked for only where the plasmon lies under 5 eV.", "Between 0.5 and 5 eV, a small sphere of it in water absorbs with its most prominent peak at 1.78 eV, where its cross-section for each volume is 28 μm² per μm³ and ε is −2.9 + 6.7i. By 5 eV that cross-section has risen further, to 45. The sphere's plasmon needs ε₁ near −3.5 and a small ε₂."]}, "run_times": {"this_property": ["r²SCAN single point with independent-particle optics (4 atoms, 1,024 k-points, 72 bands, k·p interpolation between the k-points): 24 s on 4 vCPUs (AMD EPYC)."]}}